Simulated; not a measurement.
{"formula": "Nb3Pb", "space_group": "Pm-3n", "property": "relaxed structure and ground state", "method": {"name": "r²SCAN", "program": "ABINIT 10.8.3", "in_general": "The crystal is relaxed with density functional theory in ABINIT, a plane-wave PAW code, using r²SCAN, a meta-GGA functional, with spin. DFT starts from a learned potential's guess (PET-MAD or PET-OMat) where that lies near the starting structure, and from the starting structure too where the guess goes far. A few collinear magnetic orders are tried wherever a moment survives, and the relaxation keeps the starting symmetry unless such an order lowers it. All this is at 0 K, for perfectly ordered crystals, without zero-point energy, spin–orbit coupling, a Hubbard U or long-range dispersion forces. ABINIT's PAW files are the JTH set, which was made with PBE."}, "structure": {"cell": {"a": 5.352}, "sites": [["Nb", "6c", 0.25, 0, 0.5], ["Pb", "2a", 0, 0, 0]], "relaxed_in": "r²SCAN", "starting_structure": "a measured one from the Crystallography Open Database", "before_relaxation": {"space_group": "Pm-3n", "cell": {"a": 5.27}, "sites": [["Nb", "6c", 0.25, 0, 0.5], ["Pb", "2a", 0, 0, 0]]}}, "values": {"volume_Å3_per_atom": 19.16, "density_g_per_cm3": 10.53, "formation_energy_eV_per_atom": 0.04, "band_gap_eV": 0.0, "magnetic_order": "none"}, "measured": ["Measured at an unlisted temperature: a = 5.270 Å (Monatshefte für Chemie 94, 473, 1963; COD 1523834). The relaxed volume is 4.7% larger."], "notes_on_the_results": {"notes": ["Relaxed Nb₃Pb: space group Pm-3n, 8 atoms in the primitive cell, 19.16 Å³ per atom, 10.53 g/cm³", "Neighbours: Nb has 10 Nb (2 at 2.68 and 8 at 3.28 Å) and 4 Pb at 2.99 Å. Pb has 12 Nb at 2.99 Å [icosahedron].", "Formation energy: 0.040 eV per atom, from bcc Nb (space group Im-3m) and fcc Pb (space group Fm-3m).", "Magnetism: no moments. No lower state came from starting with parallel or opposed spins. The first, coarse run had moments, which died in the relaxation.", "Band gap (r²SCAN): none, so it is a metal. The density of states at the Fermi level, averaged over about 0.1 eV, is 1.61 per eV per atom."]}, "run_times": {"this_calculation": ["ABINIT, r²SCAN single point, 9 runs: from 84 s (8 atoms, 256 k-points, light settings) to 32 min (16 atoms, 128 k-points, spin-polarised, light settings) on 16 vCPUs, summing to 2.2 h.", "The learned potential PET-OMat, finite-difference Hessian to precondition DFT's relaxation, 2 runs (8 atoms): 8 to 9 s each on 4 vCPUs (AMD EPYC).", "ABINIT, r²SCAN relaxation, 2 runs (8 atoms, 128 k-points, spin-polarised, 2 steps): 7.7 to 8.1 min each on 16 vCPUs (Intel Xeon).", "ABINIT, r²SCAN single point with band energies (8 atoms, 500 k-points, bands at 48 k-points): 5.7 min on 16 vCPUs (AMD EPYC).", "Together these used 42 vCPU-hours."]}}